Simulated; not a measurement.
{"formula": "Ru2AlGe", "space_group": "Pmma", "property": "relaxed structure and formation energy", "method": {"name": "r²SCAN", "program": "dft", "known_error": "On alloys and other crystals with few anions or none in our tests, it missed measured formation enthalpies by 0.05 eV per atom and volumes by 1.5% on average. Its competing phases and elements may have used any of our builds. Put on one zero, their energies agreed within 0.13 meV per atom in nine of ten, but about one magnetic run in fifty ended in another state."}, "notes": ["A learned potential took the relaxation's first steps, and DFT finished it. No distortion of lower symmetry was looked for, except any that an order of spins or orbitals brings, so the crystal may be unstable against one.", "The hull is built from a list of measured and predicted phases of these elements, in the same method. Most of those were relaxed by a learned potential and then loosely by DFT, which in a few left the potential's cell as it was.", "In our tests the cohesive energies of 22 transition metals missed by 0.4 eV per atom on average, and a compound carries its elements' errors in proportion.", "The states at the Fermi level are averaged over about 0.1 eV.", "A label such as Ru1 counts that element's sites, in the structure's order.", "The formation energy is relative to hcp Ru, fcc Al and diamond Ge."], "structure": {"cell": {"a": 4.217, "b": 2.995, "c": 8.469}, "sites": [["Ru", "2e", 0.25, 0, 0.1182], ["Ru", "2e", 0.25, 0, 0.629], ["Al", "2f", 0.25, 0.5, 0.3798], ["Ge", "2f", 0.25, 0.5, 0.8669]], "relaxed_in": "r²SCAN", "before_relaxation": {"source": "a calculated one from the Alexandria database", "space_group": "Pmma", "cell": {"a": 4.247, "b": 3.028, "c": 8.554}, "sites": [["Ru", "2e", 0.25, 0, 0.1198], ["Ru", "2e", 0.25, 0, 0.6281], ["Al", "2f", 0.25, 0.5, 0.3802], ["Ge", "2f", 0.25, 0.5, 0.8669]]}}, "values": {"formation_energy_eV_per_atom": -0.511, "energy_above_hull_meV_per_atom": 6, "cohesive_energy_eV_per_atom": 5.53, "band_gap_eV": 0.0, "states_at_fermi_level_per_eV_per_atom": 0.49, "unenhanced_sommerfeld_coefficient_mJ_per_K2_per_mol_of_atoms": 1.16, "density_g_per_cm3": 9.37, "volume_Å3_per_atom": 13.37, "magnetic_order": "none", "dimensions_of_bonding": 3, "is_polar": false, "nearest_neighbours_Å": {"Ru–Ge": 2.51, "Ru–Al": 2.59}, "neighbours": {"Ru1": "6 Ge (4 at 2.59 and 2 at 2.60 Å), 2 Al at 2.67 Å and 6 Ru (2 at 2.91, 2 at 2.99 and 2 at 3.01 Å)", "Ru2": "2 Ge at 2.51 Å, 6 Al at 2.59 Å and 6 Ru (2 at 2.99, 2 at 3.01 and 2 at 3.04 Å)", "Al": "8 Ru (6 at 2.59 and 2 at 2.67 Å), 4 Al (2 at 2.93 and 2 at 2.99 Å) and 2 Ge at 2.97 Å", "Ge": "8 Ru (2 at 2.51, 4 at 2.59 and 2 at 2.60 Å), 2 Al at 2.97 Å and 2 Ge at 2.99 Å"}, "lowest_mixture_of_other_formulas": [{"formula": "Ru3Al2Ge", "space_group": "Cmmm", "share_of_atoms": 0.75, "formation_energy_eV_per_atom": -0.599, "structure_is_from": "Alexandria"}, {"formula": "Ru2Ge3", "space_group": "Pbcn", "share_of_atoms": 0.208, "formation_energy_eV_per_atom": -0.326, "structure_is_from": "the Materials Project"}, {"formula": "Ru", "share_of_atoms": 0.042}], "energy_above_that_mixture_meV_per_atom": 6}, "notes_on_the_results": {"notes": ["Another structure of this formula, one from the Materials Project in space group Fm-3m, lies 3 meV per atom above the crystal, which counts as a tie, and has nearly the same volume.", "No lower state came from starting with parallel spins."]}, "run_times": {"relaxation_and_ground_state": ["The learned potential PET-MAD, first guess at the structure, which DFT may not use (8 atoms): 12 s on 4 vCPUs (AMD EPYC).", "r²SCAN single point, 5 runs (8 atoms): from 12 s (80 k-points, spin-polarised) to 26 s (288 k-points, spin-polarised, light settings) on 4 vCPUs (Intel Xeon), summing to 1.7 min.", "r²SCAN relaxation, 2 runs (8 atoms): 11 s (378 k-points, 5 steps) and 14 s (840 k-points, 4 steps) on 16 vCPUs (Intel Xeon).", "r²SCAN single point with band energies (8 atoms, 420 k-points, bands at 366 k-points): 15 s on 16 vCPUs (Intel Xeon).", "Together these used 18 vCPU-minutes."]}}